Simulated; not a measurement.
{"formula": "La8RuPd2", "space_group": "C2/m", "property": "electric field gradients and quadrupole couplings", "method": {"name": "r²SCAN", "program": "our DFT code", "known_error": "These runs use our DFT code's usual PAW data, as the ground state did."}, "notes": ["The gradients are for atoms at rest. Vzz is the tensor's principal value of largest size. A coupling is the size of eQVzz/h, for the isotope's tabulated quadrupole moment Q (Stone, IAEA, INDC(NDS)-0833, 2021). A site's number counts its element's sites in the structure's order.", "The gradients are those of the magnetic state, whose order, uneven filling of the orbitals or slight distortion can give a site a gradient or an asymmetry that the structure's symmetry forbids. Where it makes a site's atoms differ, the largest is given. An NQR line leaves out the hyperfine field of that order, which would split it."], "caution": "Some of these results are doubtful; see the notes after them.", "structure": {"cell": {"a": 19.207, "b": 4.041, "c": 9.255, "beta": 93.67}, "sites": [["La", "4i", 0.0946, 0, 0.5334], ["La", "4i", 0.1493, 0, 0.9767], ["La", "4i", 0.2765, 0, 0.6648], ["La", "4i", 0.4888, 0, 0.793], ["Ru", "2a", 0, 0, 0], ["Pd", "4i", 0.333, 0, 0.2649]], "relaxed_in": "r²SCAN", "starting_structure": "a calculated one from the Alexandria database"}, "values": {"sites": {"La1": {"Vzz_1e21_V_per_m2": 8.15, "asymmetry": 0.58, "Vzz_axis": "at 80° to its shortest bond (to Pd)", "isotope": "139La", "quadrupole_coupling_size_MHz": 40.6, "highest_NQR_line_MHz": 8.39}, "La2": {"Vzz_1e21_V_per_m2": 1.42, "asymmetry": 0.75, "Vzz_axis": "towards a neighbouring Ru", "isotope": "139La", "quadrupole_coupling_size_MHz": 7.09, "highest_NQR_line_MHz": 1.43}, "La3": {"Vzz_1e21_V_per_m2": 5.05, "asymmetry": 0.58, "Vzz_axis": "at 87° to its shortest bond (to Pd)", "isotope": "139La", "quadrupole_coupling_size_MHz": 25.1, "highest_NQR_line_MHz": 5.2}, "La4": {"Vzz_1e21_V_per_m2": -5.46, "asymmetry": 0.72, "Vzz_axis": "along a", "isotope": "139La", "quadrupole_coupling_size_MHz": 27.2, "highest_NQR_line_MHz": 5.51}, "Ru": {"Vzz_1e21_V_per_m2": -2.31, "asymmetry": 0.55, "isotope": "101Ru", "quadrupole_coupling_size_MHz": 25.7, "highest_NQR_line_MHz": 7.31}, "Pd": {"Vzz_1e21_V_per_m2": 8.82, "asymmetry": 0.24, "isotope": "105Pd", "quadrupole_coupling_size_MHz": 141, "highest_NQR_line_MHz": 41.8}}}, "ground_state": {"method": "r²SCAN", "program": "our DFT code", "energy_above_hull_meV_per_atom": 51, "magnetic_order": "ferromagnetic", "kind_of_order_is_decided_in_this_method": false}, "notes_on_the_results": {"notes": ["The gradient at Pd is what is left of large parts that cancel. In our repeats of gradients over 0.3 × 10²¹ V/m² that passed our other checks, our DFT code's and VASP's sizes differed by over a quarter at 3 of 36 sites of Pd.", "At Ru and Pd, a coarser mesh of k-points may change the gradient by up to a quarter, or by 0.04 × 10²¹ V/m² where it is small.", "The remaining notes are on the crystal's structure and ground state.", "The magnetic order is undecided, since a rougher run with opposed spins, which are slight within the atomic spheres, ended near or below parallel spins and wasn't followed up. DFT often gives a metal weak moments that the real one lacks, so this one's may not be real."]}, "run_times": {"this_property": ["Our DFT code, r²SCAN single point with electric field gradients (11 atoms, 576 k-points, spin-polarised): 18 min on 16 vCPUs (Intel Xeon).", "Our DFT code, r²SCAN single point with electric field gradients on a coarser k-mesh as a check (11 atoms, 240 k-points, spin-polarised): 5.9 min on 16 vCPUs (Intel Xeon).", "Together these used 6.3 vCPU-hours."]}}